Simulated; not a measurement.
{"formula": "Pd2MnIn", "space_group": "Fm-3m", "property": "vacancy", "of": {"defect": "Pd vacancy", "charge": 0}, "method": {"name": "r²SCAN supercell, relaxed in a fixed cell", "program": "dft", "known_error": "In 25 pure metals the vacancy's energy was 0.3 eV from the measured one on average and up to 1.1 eV off; no alloy or metallic compound was checked, and of magnetic compounds only two oxides, whose O vacancies were 0.3 and 0.9 eV too high."}, "notes": ["It is in a ferromagnetic supercell of 64 atoms that repeats every 11.0 Å.", "In the compound the chemical potential of Pd is at most its element's, and wherever it is lower, the vacancy costs less by as much.", "The remaining notes are on the crystal's structure and ground state.", "r²SCAN can give a metal moments that are too large, or that the real one lacks, and can choose the wrong order."], "caution": "The crystal's structure or ground state is in some doubt; see the notes after the results.", "structure": {"cell": {"a": 6.376}, "sites": [["Pd", "8c", 0.25, 0.25, 0.25], ["Mn", "4a", 0, 0, 0], ["In", "4b", 0.5, 0.5, 0.5]], "relaxed_in": "r²SCAN", "starting_structure": "a calculated one from the Materials Project"}, "values": {"formation_energy_with_its_atom_put_in_its_element_eV": 1.16, "the_same_with_no_atom_moved_eV": 1.33, "element_as": "fcc Pd (space group Fm-3m, ferromagnetic in r²SCAN, unlike the real metal; the moments lower that metal by about 10 meV per Pd atom)", "change_of_net_moment_muB": 0.1}, "ground_state": {"method": "r²SCAN", "program": "dft", "energy_above_hull_meV_per_atom": 0, "magnetic_order": "ferromagnetic", "kind_of_order_is_decided_in_this_method": false}, "notes_on_the_results": {"notes": ["Relaxing moves the nearest atoms: 4 Mn by 0.02 Å inwards; 4 In by 0.14 Å inwards; 6 Pd by 0.05 Å outwards.", "A learned potential (PET-OMat) gave DFT its first guess, and found no other low minimum by pushing the atoms around this vacancy.", "The remaining notes are on the crystal's structure and ground state.", "The magnetic order is undecided, since the lowest states are too close to rank with confidence."]}, "run_times": {"this_property": ["The learned potential PET-OMat, relaxations of a supercell with a vacancy (63 atoms, 1 defect position): 36 s on 16 vCPUs (AMD EPYC).", "r²SCAN relaxation in a fixed cell, 2 runs (3×3×3 k-mesh, spin-polarised, 4 steps): 37 s (64 atoms) and 74 s (63 atoms) on 16 vCPUs.", "r²SCAN single point, 2 runs (4 atoms, spin-polarised): 4 s (432 k-points) and 16 s (3,456 k-points) on 4 vCPUs.", "r²SCAN single point, 2 runs (63 atoms, spin-polarised): 34 s (3×3×3 k-mesh) and 4.2 min (6×6×6 k-mesh) on 16 vCPUs.", "Together these used 1.9 vCPU-hours.", "Its runs, timed or not, include those on the perfect crystal, but not any shared ones behind its element's energy."]}}